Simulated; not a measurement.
{"formula": "V2Se9", "space_group": "C2/c", "property": "effective masses", "method": {"name": "r²SCAN+rVV10 without spin–orbit coupling or phonons, as the bare bands' conductivity masses, averaged over each edge's carriers at 300 K", "program": "The DFT code and BoltzTraP2 26.3.1"}, "notes": ["A carrier's mass is the harmonic mean over directions.", "The distance to the next band is the least at one k-point, among the states within 0.1 eV of the edge.", "The moments are held in their order, which a real crystal may have lost at 300 K. Another order, even of nearly the same energy, can halve or double a heavy mass.", "The remaining notes are on the crystal's structure and ground state.", "Without a U, the gap in r²SCAN+rVV10 of a compound with moments on an open d shell can be several times too narrow.", "r²SCAN+rVV10 can choose the wrong magnetic order, or give one to a crystal that really has none."], "caution": "Some of these results are doubtful; see the notes after them.", "structure": {"cell": {"a": 10.705, "b": 12.461, "c": 8.145, "beta": 94.73}, "sites": [["V", "8f", 0.1261, 0.2328, 0.4117], ["Se", "4e", 0, 0.0852, 0.25], ["Se", "8f", 0.0599, 0.1512, 0.9608], ["Se", "8f", 0.1011, 0.3108, 0.1093], ["Se", "8f", 0.1658, 0.341, 0.6761], ["Se", "8f", 0.2396, 0.4139, 0.4441]], "relaxed_in": "r²SCAN+rVV10", "starting_structure": "a calculated one from the Materials Project"}, "values": {"electron_mass_mₑ": 1.6, "electron_masses_by_direction_mₑ": {"at 7° from c": 0.65, "along b": 5.0, "at 7° from the normal to the bc plane": 7.2}, "electron_density_of_states_mass_mₑ": 3.0, "effective_density_of_conduction_states_at_300_K_per_cm3": 1.3e+20, "distance_to_the_next_conduction_band_of_its_spin_eV": 0.0, "hole_mass_mₑ": 5.8, "hole_masses_by_direction_mₑ": {"at 29° from the normal to the bc plane": 2.7, "at 29° from c": 10, "along b": 17}, "hole_density_of_states_mass_mₑ": 6.8, "effective_density_of_valence_states_at_300_K_per_cm3": 4.5e+20, "distance_to_the_next_valence_band_of_its_spin_eV": 0.0}, "ground_state": {"method": "r²SCAN+rVV10", "program": "dft", "energy_above_hull_meV_per_atom": 0, "magnetic_order": "antiferromagnetic"}, "notes_on_the_results": {"notes": ["The gap of these bands, 0.89 eV, is well under HSE06's, 1.63, but HSE06 can overstate the gaps of such compounds, so either may be the nearer.", "The magnetic cell is twice as large as the crystal's primitive cell. That folds the bands, so the next band can be the same one, brought from another wavevector."], "on_the_method": {"known_error": "We have no test on magnets or on bands as narrow as its holes', whose masses depend strongly on the functional, and whose real carriers often hop as small polarons."}}, "run_times": {"this_property": ["r²SCAN+rVV10 single point with band energies, 9 runs (44 atoms, 40 k-points, spin-polarised): from 3.7 min (bands at 2 k-points) to 22 min (bands at 160 k-points) on 16 vCPUs, summing to 1.9 h.", "BoltzTraP2, band interpolation and Boltzmann transport (44 atoms, 24 bands, 645 irreducible k-points): 17 s on 4 vCPUs (AMD EPYC).", "Together these used 30 vCPU-hours."]}}